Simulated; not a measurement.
{"formula": "K2CoAgH6", "space_group": "P-3m1", "property": "relaxed structure and formation energy", "method": {"name": "r²SCAN", "program": "dft", "known_error": "On compounds other than oxides and halides in our tests, it missed measured formation enthalpies by 0.06 eV per atom and volumes by 1.6% on average. Its competing phases and elements may have used any of our builds. Put on one zero, their energies agreed within 0.13 meV per atom in nine of ten, but about one magnetic run in fifty ended in another state."}, "notes": ["A learned potential took the relaxation's first steps, and DFT finished it. No distortion of lower symmetry was looked for, except any that an order of spins or orbitals brings, so the crystal may be unstable against one.", "The hull is built from a list of measured and predicted phases of these elements, in the same method. Most of those were relaxed by a learned potential and then loosely by DFT, which in a few left the potential's cell as it was.", "In our tests the cohesive energies of 22 transition metals missed by 0.4 eV per atom on average, and a compound carries its elements' errors in proportion.", "The formation energy leaves out zero-point energy, which matters with so much hydrogen.", "Our list of phases has no other structure of this formula, so none was compared.", "The gap in r²SCAN is typically 20 to 30% too narrow, by our tests."], "values": {"formation_energy_eV_per_atom": -0.212, "energy_above_hull_meV_per_atom": 13, "cohesive_energy_eV_per_atom": 2.54, "band_gap_eV": 2.12, "gap_is_direct": false, "least_direct_gap_eV": 2.35, "density_g_per_cm3": 3.01, "volume_Å3_per_atom": 13.84, "magnetic_order": "none", "dimensions_of_bonding": 3, "is_polar": false, "nearest_neighbours_Å": {"Co–H": 1.56, "Ag–H": 2.11, "K–H": 2.77}, "neighbours": {"K": "9 H (3 at 2.77 and 6 at 2.84 Å)", "Co": "6 H at 1.56 Å and 2 Ag at 2.54 Å (Ag–Co–Ag 180°) [CoH₆ octahedron]", "Ag": "6 H at 2.11 Å and 2 Co at 2.54 Å (Co–Ag–Co 180°)", "H": "1 Co at 1.56 Å, 1 Ag at 2.11 Å and 3 K (1 at 2.77 and 2 at 2.84 Å)"}, "shortest_distances_of_other_pairs_Å": {"K–Co": 3.42, "K–Ag": 3.54, "K–K": 3.92}, "lowest_mixture_of_other_formulas": [{"formula": "K2CoH7", "space_group": "P4_2nm", "share_of_atoms": 0.5, "formation_energy_eV_per_atom": -0.233, "structure_is_from": "our own calculations"}, {"formula": "K3Co2H9", "space_group": "P6_3/mmc", "share_of_atoms": 0.233, "formation_energy_eV_per_atom": -0.249, "structure_is_from": "Alexandria"}, {"formula": "K3CoH6", "space_group": "Pnma", "share_of_atoms": 0.167, "formation_energy_eV_per_atom": -0.303, "structure_is_by_analogy": true}, {"formula": "Ag", "share_of_atoms": 0.1}], "energy_above_that_mixture_meV_per_atom": 13}, "structure": {"cell": {"a": 5.613, "c": 5.073}, "sites": [["K", "2d", "1/3", "2/3", 0.2173], ["Co", "1a", 0, 0, 0], ["Ag", "1b", 0, 0, 0.5], ["H", "6i", 0.1331, 0.8669, 0.8296]], "relaxed_in": "r²SCAN", "before_relaxation": {"source": "a calculated one from the Alexandria database", "space_group": "P-3m1", "cell": {"a": 5.614, "c": 5.093}, "sites": [["K", "2d", "1/3", "2/3", 0.218], ["Co", "1a", 0, 0, 0], ["Ag", "1b", 0, 0, 0.5], ["H", "6i", 0.1344, 0.8656, 0.8308]]}}, "notes_on_the_results": {"notes": ["Through its 6 H, Co shares faces with 2 Ag. Through its 6 H, Ag shares faces with 2 Co. That count leaves out K.", "The formation energy is relative to bcc K, ferromagnetic fcc Co (lower in r²SCAN than its usual form), fcc Ag and H₂ molecules.", "No moments survive from a start with parallel spins.", "The band gap is indirect, from M to L. The least direct gap lies at L."]}, "run_times": {"relaxation_and_ground_state": ["The learned potential PET-OMat, first guess at the structure, which DFT may not use (10 atoms): 11 s on 4 vCPUs (AMD EPYC).", "r²SCAN single point, 2 runs (10 atoms): 9 s (80 k-points, spin-polarised) and 13 s (384 k-points) on 4 vCPUs (Intel Xeon).", "r²SCAN relaxation (10 atoms, 80 k-points, 6 steps): 13 s on 4 vCPUs (Intel Xeon).", "r²SCAN single point with band energies, 3 runs (10 atoms, 80 k-points): from 6 s (bands at 11 k-points) to 13 s (bands at 56 k-points) on 4 vCPUs (Intel Xeon), summing to 27 s.", "Together these used 4.9 vCPU-minutes."]}}